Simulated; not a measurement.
{"series": "The ions of IrO2Fₙ, in the gas", "what_changes": "the number of F ligands, n", "about": "These values are gathered from the members' own records, and the series may have further members that aren't given here. A pair of members is compared in the methods that have both. The methods disagree on it if two put it in opposite orders, each by more than any stated margin, and it's otherwise too close to tell if one is within that margin. Signs are counted likewise. A percentage is null where the mean size is within the margin. Agreement between methods doesn't show that they're right.", "quantities": [{"quantity": "the vertical ionisation energy, in eV", "methods_and_checks": ["Single points in PySCF, in a triple-zeta basis with diffuse functions (quadruple zeta for CCSD(T)), on ωB97X-D3(BJ) structures, with a shared spin–orbit shift and, unless the value is vertical, zero-point energy. A member may never have been made. The check that follows covers only the members that are marked as within it. On 24 measured vertical ionisation energies of transition metals' compounds (d⁰ and d¹⁰ halides and oxides, metallocenes and two carbonyls), ωB97M-V is off by a mean of 0.22 eV (2.3%), which passes the limit of 5% that was set beforehand, as do its trends."], "members": [{"member": "IrO2", "note": "ωB97M-V is 0.41 eV from CCSD(T) for this value, so the main value is unsure.", "ωB97M-V": 11.0, "PBE0-D3(BJ)": 11.0, "r²SCAN-D4": 11.02, "B2GP-PLYP-D3(BJ)": 10.49, "CCSD(T)": 10.59}, {"member": "IrO2F", "note": "The double hybrid lies 1.10 eV outside the other functionals' range for this value. Either side may be wrong, as where one determinant describes a species badly. In the reference determinant of B2GP-PLYP-D3(BJ), IrO2F⁺ at the neutral's structure is a mixture of spins (⟨S²⟩ is 1.06, against 0.75 for a pure doublet), which makes B2GP-PLYP-D3(BJ) less sure.", "ωB97M-V": 11.14, "PBE0-D3(BJ)": 11.01, "r²SCAN-D4": 10.69, "B2GP-PLYP-D3(BJ)": 12.23, "CCSD(T)": 11.02}, {"member": "IrO2F2", "note": "ωB97M-V is 0.62 eV from CCSD(T) for this value, so the main value is unsure. CCSD(T) is unsure, since its triples move it by 0.67 eV for this value. Its own record has more doubts.", "ωB97M-V": 11.2, "PBE0-D3(BJ)": 11.07, "r²SCAN-D4": 10.68, "B2GP-PLYP-D3(BJ)": 10.09, "CCSD(T)": 10.58}], "agreement": {"margin": 0.05, "all methods": {"on_each_member's_sign": {"agree": 3, "disagree": 0}, "on_each_pair's_order": {"agree": 0, "disagree": 3}}, "PBE0-D3(BJ) against ωB97M-V": {"on_each_member's_sign": {"agree": 3, "disagree": 0}, "on_each_pair's_order": {"agree": 2, "disagree": 0, "too_close_to_tell": 1}, "mean_difference": -0.0867, "mean_absolute_difference_as_percent_of_the_mean_size": 0.8, "mean_absolute_difference_in_changes_between_members_as_percent_of_their_mean_size": 65.0}, "r²SCAN-D4 against ωB97M-V": {"on_each_member's_sign": {"agree": 3, "disagree": 0}, "on_each_pair's_order": {"agree": 0, "disagree": 2, "too_close_to_tell": 1}, "mean_difference": -0.317, "mean_absolute_difference_as_percent_of_the_mean_size": 3.0, "mean_absolute_difference_in_changes_between_members_as_percent_of_their_mean_size": 270.0}, "B2GP-PLYP-D3(BJ) against ωB97M-V": {"on_each_member's_sign": {"agree": 3, "disagree": 0}, "on_each_pair's_order": {"agree": 1, "disagree": 2}, "mean_difference": -0.177, "mean_absolute_difference_as_percent_of_the_mean_size": 8.1, "mean_absolute_difference_in_changes_between_members_as_percent_of_their_mean_size": 1100.0}, "CCSD(T) against ωB97M-V": {"on_each_member's_sign": {"agree": 3, "disagree": 0}, "on_each_pair's_order": {"agree": 1, "disagree": 1, "too_close_to_tell": 1}, "mean_difference": -0.383, "mean_absolute_difference_as_percent_of_the_mean_size": 3.4, "mean_absolute_difference_in_changes_between_members_as_percent_of_their_mean_size": 250.0}}}, {"quantity": "the adiabatic ionisation energy, in eV", "methods_and_checks": ["Single points in PySCF, in a triple-zeta basis with diffuse functions (quadruple zeta for CCSD(T)), on ωB97X-D3(BJ) structures, with a shared spin–orbit shift and, unless the value is vertical, zero-point energy. A member may never have been made. Each ion has the lowest form that any start reached. Other isomers weren't searched for, and may lie lower. The check that follows covers only the members that are marked as within it. On 23 measured adiabatic ionisation energies of transition metals' compounds (small oxides, carbonyls, Cp compounds and three monofluorides), ωB97M-V is off by a mean of 0.22 eV (2.9%), which passes the limit of 5% that was set beforehand, as do its trends."], "members": [{"member": "IrO2", "ωB97M-V": 10.64, "PBE0-D3(BJ)": 10.57, "r²SCAN-D4": 10.39, "B2GP-PLYP-D3(BJ)": 10.21, "CCSD(T)": 10.35}, {"member": "IrO2F", "note": "In the reference determinant of CCSD(T), IrO2F⁺ is a mixture of spins (⟨S²⟩ is 0.96, against 0.75 for a pure doublet), which makes CCSD(T) and B2GP-PLYP-D3(BJ) less sure.", "ωB97M-V": 10.9, "PBE0-D3(BJ)": 10.78, "r²SCAN-D4": 10.53, "B2GP-PLYP-D3(BJ)": 11.37, "CCSD(T)": 11.0}, {"member": "IrO2F2", "note": "In the reference determinant of B2GP-PLYP-D3(BJ), IrO2F2 is a mixture of spins (⟨S²⟩ is 0.92, against 0.75 for a pure doublet), which makes B2GP-PLYP-D3(BJ) less sure.", "ωB97M-V": 10.9, "PBE0-D3(BJ)": 10.8, "r²SCAN-D4": 10.56, "B2GP-PLYP-D3(BJ)": 10.12, "CCSD(T)": 10.55}], "agreement": {"margin": 0.05, "all methods": {"on_each_member's_sign": {"agree": 3, "disagree": 0}, "on_each_pair's_order": {"agree": 1, "disagree": 1, "too_close_to_tell": 1}}, "PBE0-D3(BJ) against ωB97M-V": {"on_each_member's_sign": {"agree": 3, "disagree": 0}, "on_each_pair's_order": {"agree": 2, "disagree": 0, "too_close_to_tell": 1}, "mean_difference": -0.0967, "mean_absolute_difference_as_percent_of_the_mean_size": 0.9, "mean_absolute_difference_in_changes_between_members_as_percent_of_their_mean_size": 19.2}, "r²SCAN-D4 against ωB97M-V": {"on_each_member's_sign": {"agree": 3, "disagree": 0}, "on_each_pair's_order": {"agree": 2, "disagree": 0, "too_close_to_tell": 1}, "mean_difference": -0.32, "mean_absolute_difference_as_percent_of_the_mean_size": 3.0, "mean_absolute_difference_in_changes_between_members_as_percent_of_their_mean_size": 46.2}, "B2GP-PLYP-D3(BJ) against ωB97M-V": {"on_each_member's_sign": {"agree": 3, "disagree": 0}, "on_each_pair's_order": {"agree": 1, "disagree": 1, "too_close_to_tell": 1}, "mean_difference": -0.247, "mean_absolute_difference_as_percent_of_the_mean_size": 5.2, "mean_absolute_difference_in_changes_between_members_as_percent_of_their_mean_size": 480.8}, "CCSD(T) against ωB97M-V": {"on_each_member's_sign": {"agree": 3, "disagree": 0}, "on_each_pair's_order": {"agree": 2, "disagree": 0, "too_close_to_tell": 1}, "mean_difference": -0.18, "mean_absolute_difference_as_percent_of_the_mean_size": 2.3, "mean_absolute_difference_in_changes_between_members_as_percent_of_their_mean_size": 173.1}}}, {"quantity": "the adiabatic electron affinity, in eV", "methods_and_checks": ["Single points in PySCF, in a triple-zeta basis with diffuse functions (quadruple zeta for CCSD(T)), on ωB97X-D3(BJ) structures, with a shared spin–orbit shift and, unless the value is vertical, zero-point energy. A member may never have been made. Each ion has the lowest form that any start reached. Other isomers weren't searched for, and may lie lower. The check that follows covers only the members that are marked as within it. On 36 measured adiabatic electron affinities of transition metals' compounds (mostly oxides and carbonyls, with only two halides), ωB97M-V is off by a mean of 0.20 eV (9.8%), which passes the limit of 12% that was set beforehand, as do its trends."], "members": [{"member": "IrO2", "ωB97M-V": 3.5, "PBE0-D3(BJ)": 3.46, "r²SCAN-D4": 3.51, "B2GP-PLYP-D3(BJ)": 3.44, "CCSD(T)": 3.59}, {"member": "IrO2F", "ωB97M-V": 2.77, "PBE0-D3(BJ)": 2.67, "r²SCAN-D4": 2.53, "B2GP-PLYP-D3(BJ)": 2.35, "CCSD(T)": 2.48}, {"member": "IrO2F2", "note": "ωB97M-V is 0.36 eV from CCSD(T) for this value, so the main value is unsure. In the reference determinant of B2GP-PLYP-D3(BJ), IrO2F2 is a mixture of spins (⟨S²⟩ is 0.92, against 0.75 for a pure doublet), which makes B2GP-PLYP-D3(BJ) less sure.", "ωB97M-V": 4.4, "PBE0-D3(BJ)": 4.23, "r²SCAN-D4": 4.07, "B2GP-PLYP-D3(BJ)": 4.89, "CCSD(T)": 4.76}], "agreement": {"margin": 0.05, "all methods": {"on_each_member's_sign": {"agree": 3, "disagree": 0}, "on_each_pair's_order": {"agree": 3, "disagree": 0}}, "PBE0-D3(BJ) against ωB97M-V": {"on_each_member's_sign": {"agree": 3, "disagree": 0}, "on_each_pair's_order": {"agree": 3, "disagree": 0}, "mean_difference": -0.103, "mean_absolute_difference_as_percent_of_the_mean_size": 2.9, "mean_absolute_difference_in_changes_between_members_as_percent_of_their_mean_size": 8.0}, "r²SCAN-D4 against ωB97M-V": {"on_each_member's_sign": {"agree": 3, "disagree": 0}, "on_each_pair's_order": {"agree": 3, "disagree": 0}, "mean_difference": -0.187, "mean_absolute_difference_as_percent_of_the_mean_size": 5.4, "mean_absolute_difference_in_changes_between_members_as_percent_of_their_mean_size": 20.9}, "B2GP-PLYP-D3(BJ) against ωB97M-V": {"on_each_member's_sign": {"agree": 3, "disagree": 0}, "on_each_pair's_order": {"agree": 3, "disagree": 0}, "mean_difference": 0.00333, "mean_absolute_difference_as_percent_of_the_mean_size": 9.1, "mean_absolute_difference_in_changes_between_members_as_percent_of_their_mean_size": 55.8}, "CCSD(T) against ωB97M-V": {"on_each_member's_sign": {"agree": 3, "disagree": 0}, "on_each_pair's_order": {"agree": 3, "disagree": 0}, "mean_difference": 0.0533, "mean_absolute_difference_as_percent_of_the_mean_size": 6.9, "mean_absolute_difference_in_changes_between_members_as_percent_of_their_mean_size": 39.9}}}, {"quantity": "the peak of the total cross section for ionisation by electrons, in Å²", "methods_and_checks": ["The binary-encounter-Bethe (BEB) model, on PySCF's Hartree–Fock orbitals with its threshold moved to DFT's ionisation energy, or on G₀W₀'s levels from ωB97X-D3(BJ). Both have core potentials beyond Ne. On 1 measured peak cross section of a transition metal's compound, BEB on Hartree–Fock's levels is off by 0.30 Å² (2.0%), but that is too few to judge."], "members": [{"member": "IrO2", "BEB on Hartree–Fock's levels": 7.16, "BEB on G₀W₀'s levels": 8.47}, {"member": "IrO2F", "BEB on Hartree–Fock's levels": 7.7, "BEB on G₀W₀'s levels": 9.05}, {"member": "IrO2F2", "note": "In the reference determinant of B2GP-PLYP-D3(BJ), IrO2F2 is a mixture of spins (⟨S²⟩ is 0.92, against 0.75 for a pure doublet), which makes B2GP-PLYP-D3(BJ) less sure.", "BEB on Hartree–Fock's levels": 8.15, "BEB on G₀W₀'s levels": 10.0}], "agreement": {"BEB on G₀W₀'s levels against BEB on Hartree–Fock's levels": {"on_each_member's_sign": {"agree": 3, "disagree": 0}, "on_each_pair's_order": {"agree": 3, "disagree": 0}, "mean_difference": 1.5, "mean_absolute_difference_as_percent_of_the_mean_size": 19.6, "mean_absolute_difference_in_changes_between_members_as_percent_of_their_mean_size": 54.5}}}, {"quantity": "the mean static electronic polarisability, in Å³", "methods_and_checks": ["ωB97M-V without its VV10 term, in PySCF, with all electrons in x2c-TZVPPall and diffuse functions. The polarisability is the electronic part alone, from the dipole in small static fields. The check that follows covers only the members that are marked as within it. On 16 measured polarisabilities (of hydrides, halides, three metallocenes and OsO4), ωB97M-V is off by a mean of 0.31 Å³ (3.6%), which passes the limit of 6% that was set beforehand, as do its trends."], "members": [{"member": "IrO2", "ωB97M-V": 6.06}, {"member": "IrO2F", "ωB97M-V": 6.15}, {"member": "IrO2F2", "note": "In the reference determinant of B2GP-PLYP-D3(BJ), IrO2F2 is a mixture of spins (⟨S²⟩ is 0.92, against 0.75 for a pure doublet), which makes B2GP-PLYP-D3(BJ) less sure.", "ωB97M-V": 6.76}]}]}